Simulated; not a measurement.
{"formula": "Sr2YTaO6", "space_group": "P2_1/c", "property": "point defect", "of": {"defect": "Ta vacancy"}, "method": {"name": "HSE06 supercell at one k-point, with the atoms held where r²SCAN left them after a search in PBEsol, and corrected for its size", "program": "VASP 6.6.1, with our DFT code for the band gap and the permittivities, and pydefect 0.10.1 for the correction", "known_error": "This sort of defect wasn't checked systematically, but donors' levels deeper than 0.1 eV were 0.3 eV from measured ones on average, and anion vacancies' 0.5 eV; it binds localised holes less deeply than our study in r²SCAN, by up to 2 eV in the widest gaps."}, "notes": ["Charges from +3 to −5 were calculated, in a supercell of 80 atoms whose images lie 11.6 Å apart. There, at one mean-value k-point, away from Γ, VASP relaxed 82 defect structures with PBEsol, and then, with r²SCAN, the best at each charge that the defect held. A relaxation stops, often at its first step in the second functional, once it is predicted to gain under 4 meV more in the first or 8 meV in the second, and that gain is counted. One that runs out of steps may have up to 50 meV left. The size correction (after Kumagai and Oba) uses a static permittivity of 24 to 29 by axis.", "Only the nearest neighbours are listed, so longer bonds may be left out.", "In such a compound of Ta, HSE06's gap may be too wide as well as too narrow, and the levels' depths err with it.", "The remaining notes are on the crystal's structure and ground state.", "In a wide-gap oxide of Ti, V, Nb, Ta, Mo or W, the gap in r²SCAN is typically 0 to 15% below the measured edge of absorption, by our tests."], "caution": "Some of these results are doubtful; see the notes after them.", "structure": {"cell": {"a": 5.808, "b": 5.883, "c": 10.069, "beta": 125.03}, "sites": [["Sr", "4e", 0.258, 0.0362, 0.7497], ["Y", "2a", 0, 0, 0], ["Ta", "2d", 0.5, 0, 0.5], ["O", "4e", 0.1848, 0.0237, 0.2655], ["O", "4e", 0.2678, 0.6973, 0.041], ["O", "4e", 0.3502, 0.226, 0.0447]], "relaxed_in": "r²SCAN", "starting_structure": "a measured one from the Crystallography Open Database"}, "values": {"host_band_gap_eV": 5.47, "stable_charges": null, "transition_levels": [{"charges": "+2/-1", "above_valence_band_eV": null, "below_conduction_band_eV": null}, {"charges": "-1/-3", "above_valence_band_eV": 2.37, "below_conduction_band_eV": 3.1}, {"charges": "-3/-5", "above_valence_band_eV": 2.47, "below_conduction_band_eV": 3.0}]}, "ground_state": {"method": "r²SCAN", "program": "our DFT code", "energy_above_hull_meV_per_atom": 0, "magnetic_order": "none"}, "notes_on_the_results": {"notes": ["VASP then ran HSE06 on nine of the defect's structures and on the perfect cell, with the atoms held. Those are the states that were stable in r²SCAN or might become so, and the hybrid hasn't tested any other charge. The valence-band top is the perfect cell's highest level, moved by r²SCAN's step from its k-point to the true top, and the gap of 5.5 eV is HSE06's by our DFT code. These values leave out spin–orbit coupling, which narrows the ground state's gap by 0.05 eV.", "The study in r²SCAN has these doubts. The closed shell at a charge of +1 came out unstable beside a stable open one, from whose structure it wasn't started. So a lower form or spin of it may have been missed, and its energy and levels aren't settled. By this method a hole also traps itself in the perfect crystal, by 0.72 eV, so no more than the rest of its depth binds it to the defect. The hybrid ran only on its structures, so a level beside a charge of +1 isn't settled here either.", "As the Fermi level rises through the gap, the defect's charge seems to go from +2 to −1, then −3, then −5. (+2/−1) isn't settled, and came out 1.79 eV above the valence-band top and 3.68 eV below the conduction-band bottom. It takes more than one electron at once (negative U), and there the charge +1 lies 1.59 eV higher and 0 lies 0.46 eV higher. (−1/−3) lies 2.37 eV above the valence-band top and 3.10 eV below the conduction-band bottom. It takes more than one electron at once (negative U), and there the charge −2 lies 0.79 eV higher. (−3/−5) lies 2.47 eV above the valence-band top and 3.00 eV below the conduction-band bottom. It takes more than one electron at once (negative U), and there the charge −4 lies 0.34 eV higher.", "Counting from the valence-band top, the study from r²SCAN's energies, in the same gap, has (+2/−1) at 1.76 eV; (−1/−4) at 2.31 eV; (−4/−5) at 2.53 eV. That study's energy at a charge of −4 isn't plain r²SCAN's, whose self-interaction tends to spread a carrier. The trapped hole's energy is taken from its orbital, as calculated in the same structure without that carrier. Not all of that study's levels are settled.", "At a charge of −5, its 6 nearest O (at first 2.00 Å away) move about 0.25 Å outwards. At a charge of −3, one Sr atom nearby moves 1.0 Å towards the site, and then has 4 O at 2.36 to 2.60 Å, while 2 other Sr atoms move 0.6 to 0.8 Å towards the site, and two O have formed a bond of 1.50 Å. At a charge of −1, one O atom nearby moves 1.7 Å, and then has 2 O at 1.47 Å. At a charge of +2, with one unpaired electron and 90% of the atoms' spin on two O, one O atom nearby moves 1.7 Å, and then has 2 O at 1.46 Å, while one other O atom moves 1.0 Å, and 5 atoms have between them formed 3 O–O bonds of 1.36 to 1.46 Å.", "At a charge of +2, HSE06 leaves a force of 1.7 eV/Å, net of any in the perfect cell, on an atom, so that state might gain up to some tenths of an eV by relaxing. With self-interaction taken out, the study in r²SCAN traps a hole 2.53 eV from the valence-band top, at a charge of −4. Methods can differ by half an eV or more on such a carrier, even on one structure.", "At a charge of −1 at least one starting structure didn't settle, or rearranged the whole cell, and is left out. At a charge of −3 or above, the vacancy's holes can bond the anions around it in many ways. So further starting structures brought those anions together, or moved one towards the empty site. The most promising new structures, if any, were also relaxed in r²SCAN, and count where it finds them clearly lower. A still lower one isn't ruled out. At a charge of −5 the correction for the cell's size is 3.0 eV. It takes the charge as a point, and hasn't been tested here at so high a charge, so what rests on that state is less sure than usual."]}, "run_times": {"this_property": ["Our DFT code, r²SCAN single point (20 atoms, 36 k-points): 21 s on 4 vCPUs (Intel Xeon).", "Our DFT code, HSE06 single point with band energies (20 atoms, 24 k-points, bands at 4 k-points): 85 s on 16 vCPUs (AMD EPYC).", "Our DFT code, r²SCAN single point with band energies (20 atoms, 64 k-points, bands at 4 k-points): 37 s on 4 vCPUs (Intel Xeon).", "Our DFT code, r²SCAN DFPT Γ-point phonons, permittivity and Born charges with their ground state (20 atoms, 36 k-points, further k-points of its own for the field's response): 33 s on 16 vCPUs (AMD EPYC).", "pydefect, finite-size charge corrections, 106 runs: 1 to 3 s each on 4 vCPUs, summing to 4.2 min.", "Its runs, timed or not, include those on the perfect crystal, and the semilocal search for the defect's structures."]}}